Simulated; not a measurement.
{"formula": "Sr2P2S6", "space_group": "P2_1/c", "property": "point defect", "of": {"defect": "O on S's site", "site": ["S", "4e", 0.0894, 0.2025, 0.9415]}, "method": {"name": "r²SCAN supercell at one k-point, searched from several starting structures in PBEsol, corrected for its size, and set against HSE06's band edges", "program": "VASP 6.6.1, with our DFT code for the band edges and the permittivity, and pydefect 0.10.1 for the correction", "known_error": "This sort of defect wasn't checked systematically, but donors' levels deeper than 0.1 eV were 0.4 eV from measured ones on average, and anion vacancies' 0.6 eV; formation energies were 0.5 eV off for Schottky and Frenkel pairs, nearly all in halides, and a like calculation of neutral oxygen vacancies was 0.8 eV off."}, "notes": ["O₂ is taken as no richer than at 1000 K and 1 bar, and all else is at 0 K.", "An electron that might trap itself beside it wasn't sought. Only the nearest neighbours are listed, so longer bonds may be left out. HSE06 often makes so wide a gap too narrow, by a few tenths of an eV or, in the widest, by over 2 eV, so levels may lie further from one edge or both than is given, and one just inside the true gap may be missed. The edges' error also passes into the formation energies of charged states, and of those with a shallow or localised carrier.", "The remaining notes are on the crystal's structure and ground state.", "The gap in r²SCAN is typically 20 to 30% too narrow, by our tests."], "caution": "Some of these results are doubtful; see the notes after them.", "values": {"host_band_gap_eV": 4.27, "stable_charges": [0], "further_charges_may_be_stable": true, "transition_levels": [], "formation_energy_with_fermi_level_at_valence_band_top_eV": {"0": 0.45}, "formation_energy_with_fermi_level_in_mid_gap_eV": 0.45, "growth_for_these_energies": {"favours_the_defect": "most", "chemical_potentials_from_elements_at_0_K_eV": {"O": -3.51, "S": -0.76}, "in_equilibrium_with": ["elemental P", "solid Sr₃(PO₄)₂ from the Materials Project", "solid Sr₂P₂O₇ from the Materials Project"]}}, "structure": {"cell": {"a": 6.717, "b": 7.632, "c": 11.436, "beta": 124.27}, "sites": [["Sr", "4e", 0.2092, 0.1132, 0.2493], ["P", "4e", 0.1285, 0.6071, 0.0655], ["S", "4e", 0.0894, 0.2025, 0.9415], ["S", "4e", 0.2794, 0.688, 0.9633], ["S", "4e", 0.3602, 0.5037, 0.2589]], "relaxed_in": "r²SCAN", "starting_structure": "a calculated one from the Materials Project"}, "ground_state": {"method": "r²SCAN", "program": "our DFT code", "energy_above_hull_meV_per_atom": 0, "magnetic_order": "none"}, "notes_on_the_results": {"notes": ["Charges from +2 to −2 were calculated, in a supercell of 60 atoms whose images lie 10.2 Å apart. There, at one mean-value k-point, away from Γ, VASP relaxed 19 defect structures with PBEsol, and then, with r²SCAN, the best at each charge that the defect held. A relaxation stops, often at its first step in the second functional, once it is predicted to gain under 4 meV more in the first or 8 meV in the second, and that gain is counted. One that runs out of steps may have up to 50 meV left. The size correction (after Kumagai and Oba) uses a static permittivity of 7.9 to 8.9 by axis. Of three sites it is on the one that is lowest at a charge of 0, by 0.02 and 0.12 eV in PBEsol. Its other charges were started only there, and on another site its levels may differ.", "Aligned by the mean electrostatic potential, HSE06's valence-band top lies 0.44 eV below r²SCAN's, and its conduction-band bottom 0.26 eV above r²SCAN's, whose gap is 3.57 eV with the supercell's settings. Unless it is said below, a deep level stays put while those edges move, so its depth changes by that edge's shift.", "At a charge of 0, it has 1 P at 1.55 Å, where S had 1 P at 2.03 Å, and lies 0.6 Å off the site. At a charge of −2, it has 1 P at 1.58 Å, where S had 1 P at 2.03 Å, and lies 1.0 Å off the site. At a charge of +1 the defect has the localised hole. It is shared by two S, which close from 3.71 to 3.02 Å and hold 50% and 35% of its orbital.", "The following capture's numbers are only for information, and aren't settled, since the energy of one of its two charges isn't. At a charge of −2 the defect can capture a hole from the valence-band top, which frees 3.50 eV. The atoms then move, by 4.9 amu^½ Å in mass-weighted distance, and give 0.93 eV to phonons, so the emission peaks at 2.57 eV. Of that relaxation, 0.16 eV is the correction for the cell's size, mostly for the ions' polarisation beyond it. The motion and its forces are only those within the cell. By the forces that set off that motion, the phonons' mean energy is 44 meV, and so the Huang–Rhys factor is 21. That makes the band 0.48 eV wide at half its height in the cold, and 0.57 eV at 300 K. The two states' parabolas cross 1.8 eV up, which is the classical barrier to capture without light. Any error in HSE06's gap passes into these energies. This capture is at the level (−1/−2), 3.50 eV above the valence-band top and 0.77 eV below the conduction-band bottom. That isn't among the levels above, since the state at a charge of −1 misses being stable by 0.21 eV where it comes nearest. In that state, with one unpaired electron and 87% of the atoms' spin on two P, one S and one O, it has 1 P at 1.58 Å, where S had 1 P at 2.03 Å, and lies 0.7 Å off the site.", "At a charge of −2, but for the move of the conduction-band bottom to HSE06's, electrons are bound hardly more deeply than in the perfect crystal, if at all, and may lie on the host. So that charge isn't counted. A hole traps itself beside it by 0.28 eV, and in the perfect crystal by perhaps 0.19 eV, so the defect hardly binds it, and the energy and levels at a charge of +1 aren't counted. Whether a charge more negative than 0 is stable isn't known, since that turns on an energy that this method can't give.", "These numbers aren't settled, and are only for information. With the Fermi level at the valence-band top, the formation energy came out at 2.05 eV at a charge of +2, 0.17 eV at +1, 4.37 eV at −1 and 7.88 eV at −2. A localised carrier's energy is from an orbital of the distorted cell without it, and moves with its band edge from r²SCAN to HSE06. Counted from the valence-band top, the runs put the level (+1/0) at 0.28 eV and the level (0/−2) at 3.71 eV."]}, "run_times": {"this_property": ["Our DFT code, r²SCAN single point (20 atoms, 24 k-points): 18 s on 4 vCPUs (Intel Xeon Platinum 8259CL).", "Our DFT code, HSE06 single point with band energies (20 atoms, 12 k-points, bands at 1 k-point): 78 s on 16 vCPUs (AMD EPYC).", "Our DFT code, r²SCAN single point with band energies (20 atoms, 36 k-points, bands at 4 k-points): 17 s on 4 vCPUs (AMD EPYC).", "Our DFT code, r²SCAN DFPT Γ-point phonons, permittivity and Born charges with their ground state (20 atoms, 24 k-points, further k-points of its own for the field's response): 48 s on 16 vCPUs (AMD EPYC).", "pydefect, finite-size charge corrections, 31 runs: 2 to 5 s each on 4 vCPUs (AMD EPYC), summing to 91 s.", "Its runs, timed or not, include those on the perfect crystal, and any on an element, but not those behind its hull of competing phases."]}}